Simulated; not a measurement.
{"material": "TaCo₃ on 4H-SiC(000-1)", "family": "contacts to silicon carbide", "design": {"semiconductor": "4H-SiC", "face": "(000-1)", "contact": "TaCo3"}, "method": "Our DFT code. The contact is strained by up to 7% to fit the semiconductor's face, in up to eight orientations. For each, the learned potential PET-MAD searches where the two crystals end and how their outer atoms lie. Cells are ranked by its interface energy plus its energy for straining 1 nm of the contact. The lowest four, of those within 0.4 J/m² of the lowest, are relaxed in r²SCAN with PAW at 480 eV. Each alternates semiconductor and contact, with no vacuum and two interfaces, which are searched separately. Unless the face is polar, its barrier is the mean of the two. The electrostatic potential in the semiconductor's middle places the bulk's HSE06 band edges against r²SCAN's Fermi level, and the result is the mean over the cells. A cell's k-mesh is shifted to leave out the zone's centre and its other high-symmetry points, so that r²SCAN's narrow gap holds the Fermi level back less. VASP supplied the edges' small steps from the k-mesh to the true extrema, and the valence edge's rise by spin–orbit coupling.", "check_against_measurements": {"summary": "This method failed its comparison with measurements on such contacts. Against 8 published barriers of cleanly laid or reacted contacts on bare 6H-SiC, it was 0.39 eV off (root mean square), and 0.18 eV too high on average. Seven more, on oxygen-covered 3C-SiC, were 0.71 eV too low. Over all 15, the difference between two contacts was 0.51 eV off, which is worse than the 0.41 eV of predicting none, and had the right sign in only 12 of 23 pairs that differ by 0.2 eV or more. Most compounds, and interface energies, are unchecked. The calculated gaps are 0.11 to 0.14 eV under the measured ones in Hara's thesis (Kyoto University). So these values are this method's, and aren't known to be a real contact's.", "properties": {}}, "no_result": "1 of its 1 cells gave no result, as their electrons didn't reach self-consistency, their distances or energies were impossible, or their runs were lost.", "run_times": ["structure search with the learned potential PET-MAD (82 atoms): 600 s on 16 vCPUs (AMD EPYC).", "r²SCAN relaxation in our DFT code (82 atoms): 1,905 s on 16 vCPUs (AMD EPYC).", "a step, with no result: 4,809 s on 16 vCPUs (AMD EPYC)."]}